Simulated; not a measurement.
{"material": "AlN with Li on 12.5% of the cation sites and P on 12.5% of the cation sites, stress-free", "wanted": "its permittivity, stiffness and piezoelectric constants", "series": ["AlN with 6 Li on cation sites and 6 X on cation sites, in a cell of 48 formula units, stress-free: the element X changes", "AlN with n Li on cation sites and n P on cation sites, in a cell of 48 formula units, stress-free: the number n changes"], "method": "Plane-wave PAW DFT in our DFT code, at 0 K, in a neutral periodic cell of 48 formula units, Al36Li6P6N48, with a smooth cutoff centred at 570 eV (510 in HSE06). Structures were searched with the learned potential PET-MAD, and relaxed on the forces of r²SCAN+rVV10. The cations are in one fixed quasi-random arrangement. The cell's a and c are relaxed, and it keeps its hexagonal shape. Values in r²SCAN, PBEsol, LDA and HSE06 are each relaxed again in that functional, on its own lattice. Gaps are between the last filled and the first empty level on four k-points that include Γ, after a search for lower electronic states. Optical permittivities and Born charges are by perturbation theory, on k-points that our DFT code refines. The ions' harmonic response, the stiffness and the Berry phases are by finite differences on the k-point (¼, ¼, ¼), and in HSE06 on those four points.", "definitions": "Permittivities are relative and at fixed strain, stiffnesses are at fixed field, and piezoelectric constants are the proper ones. All are those of one domain, with no part from moving walls, hopping defects or a change of phase. Axis 3 is c, from a cation to the anion that it bonds along c, and the tensors are averaged about it. d33f = e33/C33 and e31f = e31 − e33·C13/C33 are a clamped film's, kt² = e33²/(e33² + ε₀·ε33·C33), and the sound speed is the longitudinal one at open circuit. The effective polar frequency is that at which one vibration with all the Born charges' strength would give the ions' part of the permittivity. The shifts are means along axis 3, for a field or a strain along it, and linearity is tested only there. Coordinations are Hoppe's effective ones.", "known_errors": ["Mean errors of r²SCAN+rVV10 against measurements at room temperature, with marks that were set beforehand: undoped wurtzites' stiffness, 5% on 15 values (mark 10%); undoped wurtzites' piezoelectric constants, 17% on 6 values (mark 20%); undoped wurtzites' static permittivity, 8% on 5 values (mark 15%); AlScN's stiffness, 5% on 14 values (mark 10%) and 8% on 6 changes with doping (mark 50%); AlScN's piezoelectric constants e, 10% on 11 values (mark 20%) and 22% on 2 changes with doping (mark 50%); AlScN's piezoelectric constants d, 13% on 7 values (mark 30%); d33 in wurtzite alloys other than AlScN, 57% on 4 values (mark 30%), which misses; their gain in d33, 37% on 6 changes with doping (mark 50%); AlN alloys' coupling, 36% on 7 values (mark 30%) and 65% on 2 changes with doping (mark 50%), which misses; AlN alloys' sound speed, 6% on 5 values (mark 7%) and 20% on 3 changes with doping (mark 50%); AlN alloys' static permittivity, 19% on 8 values (mark 20%); wurtzites' optical permittivity, 12% on 11 values (mark 10%) and 37% on 5 changes with doping (mark 50%), which misses.", "For AlN and its alloys alone, the sizes were off by these amounts: static permittivity −35 to +15% (9 values); constants e −13 to +24% (14 values); constants d −22 to +28% (9 values); coupling −4 to +94% (7 values); stiffness −16 to +14% (19 values); optical permittivity −6 to −3% (3 values).", "Most alloys' measured values are films' or resonators', and laboratories differ by up to about half, so that error may not all be the method's. Strained films, GaN's piezoelectric constants and hosts other than AlN, GaN and ZnO weren't checked against measurements.", "Against denser k-meshes, in three alloys, the semilocal permittivities, stiffnesses and e33 moved by 0.2% at most, and the shears' e by under 2%.", "In 8 polar cells VASP, along our DFT code's patterns of shifts, differed on average by 12.6% in the ions' part of ε33, 1.2% in e33 and 0.3% in C33.", "In 12 nitride alloys, the standard deviation between two or three quasi-random arrangements was 0 to 8% in e33, 1 to 12% in d33f and 0 to 5% in ε33."], "phases": {"wurtzite": {"static_permittivity_33": {"r²SCAN+rVV10": 11.04, "r²SCAN": 11.08, "PBEsol": 12.07, "LDA": 11.75, "HSE06": 11.11}, "static_permittivity_11": {"r²SCAN+rVV10": 9.36, "r²SCAN": 9.39, "PBEsol": 10.1, "LDA": 9.83, "HSE06": 9.29}, "optical_permittivity_33": {"r²SCAN+rVV10": 4.61, "r²SCAN": 4.58, "PBEsol": 5.12, "LDA": 5.01, "HSE06": 4.44}, "optical_permittivity_11": {"r²SCAN+rVV10": 4.41, "r²SCAN": 4.38, "PBEsol": 4.85, "LDA": 4.75, "HSE06": 4.27}, "e33_C_per_m2": {"r²SCAN+rVV10": 1.55, "r²SCAN": 1.44, "PBEsol": 1.71, "LDA": 1.84, "HSE06": 1.51}, "e31_C_per_m2": {"r²SCAN+rVV10": -0.6, "r²SCAN": -0.56, "PBEsol": -0.66, "LDA": -0.7, "HSE06": -0.6}, "e15_C_per_m2": {"r²SCAN+rVV10": -0.34, "r²SCAN": -0.31, "PBEsol": -0.39, "LDA": -0.41, "HSE06": -0.34}, "d33_pm_per_V": {"r²SCAN+rVV10": 8.1, "r²SCAN": 7.4, "PBEsol": 10.6, "LDA": 11.2, "HSE06": 8.2}, "d31_pm_per_V": {"r²SCAN+rVV10": -3.2, "r²SCAN": -3.0, "PBEsol": -4.2, "LDA": -4.4, "HSE06": -3.2}, "d15_pm_per_V": {"r²SCAN+rVV10": -3.3, "r²SCAN": -3.1, "PBEsol": -4.3, "LDA": -4.3, "HSE06": -3.4}, "d33f_pm_per_V": {"r²SCAN+rVV10": 5.76, "r²SCAN": 5.33, "PBEsol": 7.12, "LDA": 7.41, "HSE06": 5.73}, "e31f_C_per_m2": {"r²SCAN+rVV10": -1.17, "r²SCAN": -1.08, "PBEsol": -1.37, "LDA": -1.49, "HSE06": -1.17}, "thickness_coupling_kt2_percent": {"r²SCAN+rVV10": 8.4, "r²SCAN": 7.3, "PBEsol": 10.2, "LDA": 11.6, "HSE06": 8.1}, "C33_GPa": {"r²SCAN+rVV10": 270, "r²SCAN": 270, "PBEsol": 240, "LDA": 248, "HSE06": 263}, "C11_GPa": {"r²SCAN+rVV10": 327, "r²SCAN": 325, "PBEsol": 301, "LDA": 317, "HSE06": 325}, "C12_GPa": {"r²SCAN+rVV10": 113, "r²SCAN": 110, "PBEsol": 109, "LDA": 116, "HSE06": 112}, "C13_GPa": {"r²SCAN+rVV10": 100, "r²SCAN": 97, "PBEsol": 100, "LDA": 107, "HSE06": 100}, "C44_GPa": {"r²SCAN+rVV10": 101, "r²SCAN": 101, "PBEsol": 91, "LDA": 95, "HSE06": 102}, "sound_speed_along_c_km_per_s": {"r²SCAN+rVV10": 9.65, "r²SCAN": 9.63, "PBEsol": 9.22, "LDA": 9.34, "HSE06": 9.52}, "gap_eV": {"r²SCAN+rVV10": 1.02, "r²SCAN": 1.01, "PBEsol": 0.64, "LDA": 0.72, "HSE06": 1.91}, "lattice_constants_A": {"r²SCAN+rVV10": [3.093, 4.943], "r²SCAN": [3.098, 4.954], "PBEsol": [3.102, 4.949], "LDA": [3.077, 4.904], "HSE06": [3.094, 4.939]}, "what_explains_them_in_r²SCAN+rVV10": {"c_over_a": 1.598, "mean_u": 0.3874, "least_and_most_buckling_of_a_column_A": [-0.09, 0.73], "volume_per_cation_site_A3": 20.48, "density_g_per_cm3": 3.16, "by_element": {"Al": {"coordination": 3.7, "bond_A": 1.87, "bader_charge_e": 2.5, "born_charge_11_33_e": [2.61, 2.75], "shift_against_N_pm_per_MV_per_cm": 0.3, "shift_against_N_pm_per_percent_of_strain": 0.96}, "P": {"coordination": 3.8, "bond_A": 1.671, "bader_charge_e": 3.47, "born_charge_11_33_e": [3.55, 3.4], "shift_against_N_pm_per_MV_per_cm": 0.16, "shift_against_N_pm_per_percent_of_strain": 0.51}, "Li": {"coordination": 3.6, "bond_A": 1.981, "bader_charge_e": 0.87, "born_charge_11_33_e": [0.9, 0.96], "shift_against_N_pm_per_MV_per_cm": 0.28, "shift_against_N_pm_per_percent_of_strain": 0.67}, "N": {"coordination": 3.4, "bond_A": 1.828, "bader_charge_e": -2.42, "born_charge_11_33_e": [-2.51, -2.61]}}, "largest_shear_stress_that_the_held_shape_leaves_GPa": 2.0, "effective_polar_frequency_11_33_per_cm": [591, 538], "ions'_part_of_the_permittivity_33": {"linear": 6.43, "between fields of ±1 MV/cm": 6.42}, "with_the_ions_clamped": {"e33_C_per_m2": -0.33, "C33_GPa": 460}, "ions'_part_of_e33_C_per_m2": {"linear": 1.89, "between strains of ±0.5%": 1.89}}}}, "changes": {"from": "AlN, stress-free", "the wurtzite phase's static permittivity along c": {"r²SCAN+rVV10": 1.89, "r²SCAN": 1.91, "PBEsol": 2.28, "LDA": 2.22, "HSE06": 1.96, "methods_agree_on_the_sign": "yes"}, "the wurtzite phase's e33, in C/m²": {"r²SCAN+rVV10": 0.04, "r²SCAN": -0.02, "PBEsol": 0.12, "LDA": 0.2, "HSE06": -0.02, "methods_agree_on_the_sign": "no"}, "the wurtzite phase's d33 with its plane clamped, in pm/V": {"r²SCAN+rVV10": 1.84, "r²SCAN": 1.52, "PBEsol": 2.64, "LDA": 2.98, "HSE06": 1.71, "methods_agree_on_the_sign": "yes"}, "the wurtzite phase's thickness coupling kt², in %": {"r²SCAN+rVV10": 1.6, "r²SCAN": 0.9, "PBEsol": 2.6, "LDA": 3.7, "HSE06": 1.0, "methods_agree_on_the_sign": "yes"}, "the wurtzite phase's C33, in GPa": {"r²SCAN+rVV10": -114, "r²SCAN": -114, "PBEsol": -114, "LDA": -123, "HSE06": -118, "methods_agree_on_the_sign": "yes"}}, "r²SCAN+rVV10_structure_of_the_wurtzite_phase": {"cell_A": [[9.28, 0.0, 0.0], [0.0, 10.716, 0.0], [0.0, 0.0, 9.886]], "fractional_positions": {"Al": "0.0038 0.9898 0.0035; 0.1736 0.2491 0.9947; 0.0081 0.1616 0.2522; 0.1648 0.4101 0.2538; 0.0024 0.9973 0.5048; 0.1754 0.2371 0.5120; 0.0004 0.1667 0.7532; 0.1701 0.4131 0.7453; 0.0028 0.5003 0.9955; 0.0052 0.6682 0.2643; 0.1789 0.9153 0.2644; 0.0036 0.4994 0.5079; 0.1666 0.7513 0.5212; 0.9814 0.6607 0.7445; 0.1742 0.9343 0.7446; 0.3314 0.1628 0.2450; 0.4954 0.4170 0.2438; 0.4928 0.2418 0.5117; 0.3266 0.5042 0.9974; 0.4926 0.7503 0.9877; 0.5036 0.9359 0.2429; 0.5017 0.7595 0.5053; 0.4962 0.9194 0.7611; 0.8329 0.2519 0.9964; 0.6649 0.1687 0.2521; 0.6589 0.9999 0.5032; 0.8319 0.2400 0.5081; 0.6513 0.1718 0.7516; 0.8294 0.4134 0.7494; 0.6701 0.4973 0.9906; 0.8230 0.7562 0.9959; 0.8279 0.9254 0.2555; 0.6581 0.4963 0.5090; 0.8332 0.7568 0.5059; 0.6618 0.6688 0.7484; 0.8293 0.9229 0.7581", "P": "0.1684 0.7485 0.9041; 0.4981 0.2574 0.0031; 0.3314 0.6560 0.2603; 0.3318 0.4932 0.5035; 0.8388 0.4172 0.2581; 0.6683 0.6605 0.2601", "Li": "0.3449 0.0000 0.9919; 0.3386 0.0006 0.5023; 0.3432 0.1686 0.7514; 0.4992 0.4202 0.7460; 0.3488 0.6604 0.7393; 0.6643 0.0028 0.9986", "N": "0.0045 0.9924 0.1959; 0.1631 0.2534 0.1871; 0.0008 0.1677 0.4402; 0.1789 0.4276 0.4406; 0.9973 0.0026 0.6939; 0.1542 0.2542 0.6930; 0.0012 0.1630 0.9491; 0.1667 0.4197 0.9412; 0.9850 0.4956 0.2013; 0.1909 0.7334 0.2198; 0.9992 0.6643 0.4526; 0.1555 0.9034 0.4489; 0.9980 0.4966 0.6929; 0.1540 0.7480 0.7238; 0.0096 0.6685 0.9421; 0.1591 0.8928 0.9376; 0.3306 0.9992 0.1973; 0.5044 0.2558 0.1810; 0.3342 0.1847 0.4267; 0.4830 0.4309 0.4353; 0.3387 0.9961 0.6977; 0.5080 0.2599 0.6859; 0.3539 0.1925 0.9613; 0.4976 0.4161 0.9784; 0.3251 0.5112 0.1978; 0.5018 0.7093 0.2007; 0.3367 0.6483 0.4359; 0.5149 0.9059 0.4242; 0.3209 0.4990 0.6603; 0.5100 0.7529 0.6843; 0.3137 0.6686 0.9437; 0.5083 0.9050 0.9466; 0.6742 0.0104 0.1967; 0.8332 0.2747 0.1969; 0.6654 0.1725 0.4383; 0.8348 0.4167 0.4261; 0.6676 0.0050 0.6941; 0.8320 0.2488 0.6963; 0.6504 0.1979 0.9490; 0.8383 0.4198 0.9426; 0.6858 0.5036 0.2052; 0.8120 0.7377 0.1995; 0.6698 0.6601 0.4251; 0.8328 0.9179 0.4439; 0.6816 0.5085 0.6871; 0.8286 0.7540 0.6925; 0.6642 0.6601 0.9434; 0.8438 0.9129 0.9437"}}, "run_times": ["one phase's search with PET-MAD, and its r²SCAN+rVV10 relaxations in our DFT code, 2 runs (96 atoms): 318 to 594 s each on 8 vCPUs (AMD EPYC, Intel Xeon).", "r²SCAN+rVV10 relaxations and responses to fields and strains, for 1 phase, in our DFT code (96 atoms): 1,427 s on 16 vCPUs (AMD EPYC).", "the phases relaxed again in r²SCAN, in our DFT code, with steps from PET-MAD (96 atoms): 106 s on 8 vCPUs (Intel Xeon).", "r²SCAN relaxations and responses to fields and strains, for 1 phase, in our DFT code (96 atoms): 698 s on 16 vCPUs (AMD EPYC).", "the phases relaxed again in PBEsol, in our DFT code, with steps from PET-MAD (96 atoms): 36 s on 8 vCPUs (AMD EPYC).", "PBEsol relaxations and responses to fields and strains, for 1 phase, in our DFT code (96 atoms): 635 s on 16 vCPUs (AMD EPYC).", "the phases relaxed again in LDA, in our DFT code, with steps from PET-MAD (96 atoms): 106 s on 8 vCPUs (Intel Xeon).", "LDA relaxations and responses to fields and strains, for 1 phase, in our DFT code (96 atoms): 935 s on 16 vCPUs (AMD EPYC).", "HSE06 relaxations and responses to fields and strains, for 1 phase, in our DFT code (96 atoms): 3,490 s on 16 vCPUs (AMD EPYC)."]}